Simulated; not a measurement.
{"series": "Rh on Ta's site in different crystals", "what_changes": "the host, in order of its band gap", "about": "These values are gathered from the members' own records, and the series may have further members that aren't given here. A pair of members is compared in the methods that have both. The methods disagree on it if two put it in opposite orders, each by more than any stated margin, and it's otherwise too close to tell if one is within that margin. Signs are counted likewise. A percentage is null where the mean size is within the margin. Agreement between methods doesn't show that they're right.", "quantities": [{"quantity": "the donor level, at which it stops being positive, in eV below the conduction-band bottom", "methods_and_checks": ["Each member is one guest atom in a supercell at one k-point, corrected for the cell's size, and usually by a larger cell in r²SCAN, which in narrow gaps has four. With VASP its structures were searched for in PBEsol and relaxed in r²SCAN, with rVV10 where that is named. The hybrids HSE06 and DD-RSH-CAM, in our DFT code, start mainly from those and from each other's, and r²SCAN's levels are set against HSE06's band edges, so the three aren't independent. Spin–orbit coupling is left out. Where an element has several sites, members may be on different ones. A value that isn't settled is left out, and the members' own records have further doubts. On 104 measured levels r²SCAN was 14% of the gap off on average, which passed our mark. It missed on 3d metals on a site and in Ge. On 105 measured levels HSE06 was 13% of the gap off on average, which passed our mark. It missed on 3d metals on a site, on interstitials and in Ge. On 98 measured levels DD-RSH-CAM was 16% of the gap off on average, which passed our mark. It missed on 3d metals on a site, on interstitials, in Ge, on single acceptors, on interstitial hydrogen and on 3d metals. The tests of the method as it's run here weren't blind: the calculation, and our rules for which values count, were refined after results on those cases had been seen, though nothing was fitted to them. In earlier blind tests against measurement, all three passed our mark on hydrogen and missed it on single donors, and r²SCAN passed it on 3d metals and missed it on single acceptors. A level in the gap is never negative, so the tally of signs says nothing here."], "members": [{"member": "Ta2O5 (C2/c)", "note": "It isn't settled in HSE06. It has no larger supercell.", "r²SCAN": 3.43, "DD-RSH-CAM": 3.89}, {"member": "LiTaO3 (R3c)", "note": "It is (+1/−1) in DD-RSH-CAM. It was also given starting structures that our other runs suggested, which other members may have lacked.", "r²SCAN": 3.62, "HSE06": 3.96, "DD-RSH-CAM": 4.07}], "agreement": {"margin": 0.05, "all methods": {"on_each_member's_sign": {"agree": 2, "disagree": 0}, "on_each_pair's_order": {"agree": 1, "disagree": 0}}, "DD-RSH-CAM against r²SCAN": {"on_each_member's_sign": {"agree": 2, "disagree": 0}, "on_each_pair's_order": {"agree": 1, "disagree": 0}, "mean_difference": 0.455, "mean_absolute_difference_as_percent_of_the_mean_size": 12.9, "mean_absolute_difference_in_changes_between_members_as_percent_of_their_mean_size": 5.3}}}, {"quantity": "the acceptor level, at which it turns negative, in eV above the valence-band top", "methods_and_checks": ["Each member is one guest atom in a supercell at one k-point, corrected for the cell's size, and usually by a larger cell in r²SCAN, which in narrow gaps has four. With VASP its structures were searched for in PBEsol and relaxed in r²SCAN, with rVV10 where that is named. The hybrids HSE06 and DD-RSH-CAM, in our DFT code, start mainly from those and from each other's, and r²SCAN's levels are set against HSE06's band edges, so the three aren't independent. Spin–orbit coupling is left out. Where an element has several sites, members may be on different ones. A value that isn't settled is left out, and the members' own records have further doubts. On 104 measured levels r²SCAN was 14% of the gap off on average, which passed our mark. It missed on 3d metals on a site and in Ge. On 105 measured levels HSE06 was 13% of the gap off on average, which passed our mark. It missed on 3d metals on a site, on interstitials and in Ge. On 98 measured levels DD-RSH-CAM was 16% of the gap off on average, which passed our mark. It missed on 3d metals on a site, on interstitials, in Ge, on single acceptors, on interstitial hydrogen and on 3d metals. The tests of the method as it's run here weren't blind: the calculation, and our rules for which values count, were refined after results on those cases had been seen, though nothing was fitted to them. In earlier blind tests against measurement, all three passed our mark on hydrogen and missed it on single donors, and r²SCAN passed it on 3d metals and missed it on single acceptors. A level in the gap is never negative, so the tally of signs says nothing here."], "members": [{"member": "Ta2O5 (C2/c)", "note": "It isn't settled in HSE06. It has no larger supercell.", "r²SCAN": 1.86, "DD-RSH-CAM": 2.07}, {"member": "LiTaO3 (R3c)", "note": "It is (+1/−1) in DD-RSH-CAM. It was also given starting structures that our other runs suggested, which other members may have lacked.", "r²SCAN": 2.14, "HSE06": 1.84, "DD-RSH-CAM": 2.47}], "agreement": {"margin": 0.05, "all methods": {"on_each_member's_sign": {"agree": 2, "disagree": 0}, "on_each_pair's_order": {"agree": 1, "disagree": 0}}, "DD-RSH-CAM against r²SCAN": {"on_each_member's_sign": {"agree": 2, "disagree": 0}, "on_each_pair's_order": {"agree": 1, "disagree": 0}, "mean_difference": 0.27, "mean_absolute_difference_as_percent_of_the_mean_size": 13.5, "mean_absolute_difference_in_changes_between_members_as_percent_of_their_mean_size": 42.9}}}, {"quantity": "formation energy from the elements at 0 K, with the Fermi level in mid-gap, in eV", "methods_and_checks": ["The guest comes from its element at 0 K, and any atom that it replaces returns to its own, so no compound limits their chemical potentials. The Fermi level is in the middle of HSE06's gap, and each method has its own lowest charge there. The elements have r²SCAN's structures and magnetic orders in each method, but for weak moments and moves worth under 0.05 eV, and any change that r²SCAN found in a larger supercell is added in each. Unless it's noted otherwise, the r²SCAN and rev-vdW-DF2 values are VASP's, shifted by our DFT code's difference from it on single points in r²SCAN. The HSE06 value comes from the same code and supercells as its levels, with no dispersion forces. The rev-vdW-DF2 value comes from single points in VASP on r²SCAN's structures and spins, at each charge within 0.5 eV of the lowest in r²SCAN. HSE06's and rev-vdW-DF2's formation energies haven't been checked against measurements."], "members": [{"member": "Ta2O5 (C2/c)", "note": "It has no larger supercell.", "r²SCAN": 8.77, "rev-vdW-DF2": 8.51}, {"member": "LiTaO3 (R3c)", "note": "HSE06's value rests on elemental Rh and Ta, and a hybrid is poorly suited to a metal with partly filled d bands. It was also given starting structures that our other runs suggested, which other members may have lacked.", "r²SCAN": 8.98, "HSE06": 8.59, "rev-vdW-DF2": 8.73}], "agreement": {"margin": 0.1, "all methods": {"on_each_member's_sign": {"agree": 2, "disagree": 0}, "on_each_pair's_order": {"agree": 1, "disagree": 0}}, "rev-vdW-DF2 against r²SCAN": {"on_each_member's_sign": {"agree": 2, "disagree": 0}, "on_each_pair's_order": {"agree": 1, "disagree": 0}, "mean_difference": -0.255, "mean_absolute_difference_as_percent_of_the_mean_size": 2.9, "mean_absolute_difference_in_changes_between_members_as_percent_of_their_mean_size": 4.8}}}]}